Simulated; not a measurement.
{"formula": "Li2TaNbO6", "space_group": "R3", "property": "point defect", "of": {"defect": "N on O's site", "site": ["O", "9b", 0.0466, 0.7029, 0.2817]}, "method": {"name": "r²SCAN supercell at one k-point, searched from several starting structures in PBEsol, relaxed in VASP, given its energies by single points in our DFT code, corrected for its size, and set against HSE06's band edges, with VASP's changes of energy in a larger supercell of 190 atoms", "program": "VASP 6.6.1 for the supercells' structures, with our DFT code for their energies, our DFT code for the band edges and the permittivity, and pydefect 0.10.1 for the correction", "known_error": "Twenty-four acceptors' levels were 0.26 eV from measured ones on average, and mostly too deep; formation energies were 0.5 eV off for Schottky and Frenkel pairs, nearly all in halides, and a like calculation of neutral oxygen vacancies was 0.8 eV off; those tests had no larger supercell, with which 21 acceptors' error fell from 0.22 to 0.16 eV. All those tests but the oxygen vacancies' had VASP's energies for the supercells, and not our DFT code's. The cells weren't relaxed again in our DFT code, which would usually change the energies only slightly. A capture's relaxation and emission peak are more sensitive to that."}, "notes": ["The remaining notes are on the crystal's structure and ground state.", "In a wide-gap oxide of Ti, V, Nb, Ta, Mo or W, the gap in r²SCAN is typically 0 to 15% below the measured edge of absorption, by our tests."], "caution": "Some of these results are doubtful; see the notes after them.", "values": {"host_band_gap_eV": 5.1, "stable_charges": null, "transition_levels": [{"charges": "+3/+2", "above_valence_band_eV": 1.96, "below_conduction_band_eV": 3.14}, {"charges": "+2/+1", "above_valence_band_eV": null, "below_conduction_band_eV": null}, {"charges": "+1/-1", "above_valence_band_eV": null, "below_conduction_band_eV": null}], "formation_energy_with_fermi_level_at_valence_band_top_eV": {"+3": -3.55, "+2": -1.59, "+1": null, "0": 2.86, "-1": 4.87}, "formation_energy_with_fermi_level_in_mid_gap_eV": 2.32, "growth_for_these_energies": {"favours_the_defect": "most", "chemical_potentials_from_elements_at_0_K_eV": {"N": -1.03, "O": -3.53}, "in_equilibrium_with": ["N₂ gas at 1000 K and 1 bar", "solid LiTaO₃ from the Materials Project", "solid NbN from the Materials Project", "solid Li₃NbO₄ from the Materials Project"]}, "unpaired_electrons": {"+3": 0, "+2": 1, "+1": 0, "-1": 0}, "capture_of_a_carrier": {"charge_before": 0, "captures": "electron", "zero_phonon_line_eV": 3.1, "relaxation_energy_eV": 1.24, "mean_phonon_energy_meV": 64, "huang_rhys_factor": 19.4, "classical_barrier_to_nonradiative_capture_eV": 0.7, "emission_peak_if_radiative_eV": 1.86, "emission_width_at_300_K_eV": 0.72}}, "structure": {"cell": {"a": 5.136, "c": 13.84}, "sites": [["Li", "3a", 0, 0, 0], ["Li", "3a", 0, 0, 0.4965], ["Ta", "3a", 0, 0, 0.7152], ["Nb", "3a", 0, 0, 0.2159], ["O", "9b", 0.0456, 0.3437, 0.7814], ["O", "9b", 0.0466, 0.7029, 0.2817]], "relaxed_in": "r²SCAN", "starting_structure": "an ordered model of a disordered alloy, made by putting other elements into a structure from the Materials Project or the Crystallography Open Database and relaxing it with the learned potential PET-OMat"}, "ground_state": {"method": "r²SCAN", "program": "our DFT code", "energy_above_hull_meV_per_atom": 2, "magnetic_order": "none"}, "notes_on_the_results": {"notes": ["Charges from +3 to −1 were calculated, in a supercell of 80 atoms whose images lie 10.3 Å apart. There, at one mean-value k-point, away from Γ, VASP relaxed 88 defect structures with PBEsol, and then, with r²SCAN, the best at each charge that the defect held. A relaxation stops, often at its first step in the second functional, once it is predicted to gain under 4 meV more in the first or 8 meV in the second, and that gain is counted. One that runs out of steps may have up to 50 meV left. The size correction (after Kumagai and Oba) uses a static permittivity of 29 to 41 by axis. Each of two sites of O had its own search through the charges. The numbers here are for the site O2, on which the defect costs least in r²SCAN, to within 0.05 eV, at a charge of +2.", "Aligned by the mean electrostatic potential, HSE06's valence-band top lies 0.72 eV below r²SCAN's, and its conduction-band bottom 0.34 eV above r²SCAN's, whose gap is 4.03 eV with the supercell's settings. These values leave out spin–orbit coupling, which narrows the ground state's gap by 0.07 eV. Unless it is said below, a deep level stays put while those edges move, so its depth changes by that edge's shift.", "The formation energies and levels are from single points in our DFT code with r²SCAN, at the same k-point, on the structures that VASP relaxed: the perfect cell's and the defect's at charges of +3, +2, +1, 0 and −1. The elements' energies are our DFT code's too, as the chemical potentials are. The structures, the spins, the orbitals that decide which states count, the changes in the larger supercell and the relaxation that follows a capture are VASP's. So are r²SCAN's own gap and band edges above, and the energy by which the perfect crystal traps a carrier, which therefore compares only roughly with the energies here. Any other structure's energy is VASP's, plus the two codes' difference at the nearest of those charges.", "With r²SCAN, VASP also relaxed the states that are stable or nearly so in a larger supercell, of 190 atoms whose images lie 13.7 Å apart, and corrected them likewise. That changed their energies by +0.05 eV at +3, +0.02 eV at +2, 0.00 eV at +1, 0.00 eV at 0 and 0.00 eV at −1. The results include those changes, while the structures, the relaxation that follows a capture and any other state's energy are the first cell's. Counting from the valence-band top, the first cell alone gave (+3/+2) at 1.98 eV; (+2/−1) at 2.16 eV. Not all of that is settled.", "At a charge of −1, it has 1 Nb at 1.85 Å, 1 Ta at 2.01 Å and 2 Li at 2.05 to 2.23 Å, where O had 1 Nb at 1.89 Å, 2 Li at 2.05 to 2.27 Å and 1 Ta at 2.10 Å. At a charge of +2, with one unpaired electron and 85% of the atoms' spin on one N and one O, it has 1 O at 1.35 Å and 2 Li at 2.17 to 2.24 Å, where O had 1 Nb at 1.89 Å, 2 Li at 2.05 to 2.27 Å and 1 Ta at 2.10 Å (of which 1 Ta is now 2.49 Å away and 1 Nb is now 2.21 Å away), and lies 0.7 Å off the site, and one O atom has moved 1.0 Å towards the defect's site. At a charge of +3, it has 2 O at 1.46 Å and 1 Li at 2.14 Å, where O had 1 Nb at 1.89 Å, 2 Li at 2.05 to 2.27 Å and 1 Ta at 2.10 Å (of which 1 Li is now 2.51 Å away, 1 Ta is now 3.58 Å away and 1 Nb is now 2.22 Å away), and lies 1.4 Å off the site.", "These energies put the crystal 2 meV per atom above its competing phases of other formulas, which is within the functional's error, so it is taken as level with them, which narrows the chemical potentials' range or fixes them.", "At a charge of 0 the defect can capture an electron from the conduction-band bottom, which frees 3.10 eV. The atoms then move, by 2.2 amu^½ Å in mass-weighted distance, and give 1.24 eV to phonons, so the emission peaks at 1.86 eV. Of that relaxation, 0.38 eV is the correction for the cell's size, mostly for the ions' polarisation beyond it. The motion and its forces are only those within the cell. By the forces that set off that motion, the phonons' mean energy is 64 meV, and so the Huang–Rhys factor is 19. That makes the band 0.66 eV wide at half its height in the cold, and 0.72 eV at 300 K. The two states' parabolas cross 0.70 eV up, which is the classical barrier to capture without light. Any error in HSE06's gap passes into these energies. This capture is at the level (0/−1), 2.01 eV above the valence-band top and 3.10 eV below the conduction-band bottom. That isn't among the levels above, since the state at a charge of 0 misses being stable by 0.15 eV where it comes nearest. In that state, with one unpaired electron and 70% of the atoms' spin on one N, it has 1 Nb at 2.00 Å, 2 Li at 2.07 to 2.33 Å and 1 Ta at 2.12 Å, where O had 1 Nb at 1.89 Å, 2 Li at 2.05 to 2.27 Å and 1 Ta at 2.10 Å. Stiff modes rule the phonons' mean energy, so the Huang–Rhys factor is a lower bound. The electron is taken from its band's edge, though by this method it first traps itself in this crystal, by 0.50 eV, which would lower the zero-phonon line by as much. In our tests in GaN, this method's emission peaks were 0.15 to 0.9 eV too low.", "The levels on the other site are only for information, and are from r²SCAN's energies in the first supercell, counted from HSE06's valence-band top. On O1 it costs 0.13 eV more in mid-gap, and has (+3/+2) at 1.92 eV; (+2/−1) at 2.20 eV.", "The closed shell at a charge of +1 came out unstable beside a stable open one, from whose structure it wasn't started. So a lower form or spin of it may have been missed, and its energy and levels aren't settled.", "These numbers aren't settled, and are only for information. The charges that came out stable are +3, +2 and −1. With the Fermi level at the valence-band top, the formation energy came out at 1.02 eV at a charge of +1. Counted from the valence-band top, the runs put the level (+2/−1) at 2.15 eV.", "N₂ and O₂ are taken as no richer than at 1000 K and 1 bar, and all else is at 0 K. With the Fermi level less than 1.18 eV above the valence-band top, or less than 0.23 eV below the conduction-band bottom, its energy is below zero, so it would form until it had pushed the Fermi level back.", "Its structure at a charge of +1 isn't described here, and may differ by bonds that are broken or made. No charge more positive than +3 was calculated, though it may reach one, so a level may be missing, and the formation energy too high. Only the nearest neighbours are listed, so longer bonds may be left out. An element's sites are numbered in the order in which the structure lists them. In such a compound of Nb and Ta, HSE06's gap may be too wide as well as too narrow, and the levels' depths err with it. The edges' error also passes into the formation energies of charged states, and of those with a shallow or localised carrier."]}, "run_times": {"this_property": ["Our DFT code, r²SCAN single point, 7 runs: from 5 s (10 atoms, 98 k-points) to 50 s (80 atoms, 1 k-point, spin-polarised) on 4 vCPUs, summing to 3.1 min.", "Our DFT code, HSE06 single point with band energies (10 atoms, 4×4×4 k-mesh, bands at 6 k-points): 18 s on 16 vCPUs (AMD EPYC).", "Our DFT code, r²SCAN single point with band energies (10 atoms, 6×6×6 k-mesh, bands at 4 k-points): 12 s on 4 vCPUs (Intel Xeon Platinum 8488C).", "Our DFT code, r²SCAN DFPT Γ-point phonons, permittivity and Born charges with their ground state (10 atoms, 98 k-points, further k-points of its own for the field's response): 14 s on 16 vCPUs (AMD EPYC).", "pydefect, finite-size charge corrections, 94 runs: 1 to 4 s each on 4 vCPUs, summing to 3.6 min.", "Its runs, timed or not, include those on the perfect crystal, and any on an element, but not those behind its hull of competing phases."]}}